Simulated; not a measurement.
{"formula": "Sc2TeSe2", "space_group": "Immm", "property": "point defect", "of": {"defect": "Te vacancy"}, "method": {"name": "DD-RSH-CAM supercell at one k-point, with the atoms held where r²SCAN+rVV10 left them after a search in PBEsol, and corrected for its size", "program": "VASP 6.6.1, with our DFT code for the band gap and the permittivities, and pydefect 0.10.1 for the correction", "known_error": "Seven anion vacancies' levels were 0.2 eV from measured ones on average."}, "notes": ["Charges from +2 to 0 were calculated, in a supercell of 50 atoms whose images lie 11.4 Å apart. There, at one mean-value k-point, away from Γ, VASP relaxed six defect structures with PBEsol, and then, with r²SCAN+rVV10, the best at each charge that the defect held. A relaxation stops, often at its first step in the second functional, once it is predicted to gain under 4 meV more in the first or 8 meV in the second, and that gain is counted. One that runs out of steps may have up to 50 meV left. The size correction (after Kumagai and Oba) uses a static permittivity of 17 to 25 by axis.", "A shallow level's depth isn't the hybrid's own, since the model takes its mass and permittivity from the study in r²SCAN.", "The remaining notes are on the crystal's structure and ground state.", "Without spin–orbit coupling, a narrow gap in r²SCAN+rVV10 of a compound of Sb, Te, Hg or Tl can be too wide as well as too narrow.", "With spin–orbit coupling a gap in r²SCAN+rVV10 is usually too narrow, so it needn't be nearer the real one than the gap without."], "caution": "Some of these results are doubtful; see the notes after them.", "values": {"host_band_gap_eV": 1.52, "stable_charges": [2, 1, 0], "further_charges_may_be_stable": true, "transition_levels": [{"charges": "+2/+1", "above_valence_band_eV": 1.44, "below_conduction_band_eV": 0.07, "kind": "shallow donor"}, {"charges": "+1/0", "above_valence_band_eV": 1.5, "below_conduction_band_eV": 0.02, "kind": "shallow donor"}]}, "structure": {"cell": {"a": 3.96, "b": 5.354, "c": 12.522}, "sites": [["Sc", "4i", 0, 0, 0.1687], ["Te", "2b", 0, 0.5, 0.5], ["Se", "4j", 0.5, 0, 0.3142]], "relaxed_in": "r²SCAN+rVV10", "starting_structure": "a calculated one, made by putting other elements into a structure from the Materials Project or the Crystallography Open Database and relaxing it with the learned potential PET-OMat"}, "ground_state": {"method": "r²SCAN+rVV10", "program": "our DFT code", "energy_above_hull_meV_per_atom": 33, "magnetic_order": "none"}, "notes_on_the_results": {"notes": ["VASP then ran DD-RSH-CAM on two of the defect's structures and on the perfect cell, with the atoms held. Those are the states that were stable in r²SCAN or might become so, and the hybrid hasn't tested any other charge. The valence-band top is the perfect cell's highest level, moved by r²SCAN's step from its k-point to the true top, and the gap of 1.5 eV is DD-RSH-CAM's by our DFT code. These values leave out spin–orbit coupling, which narrows the ground state's gap by 0.15 eV. DD-RSH-CAM's share of exact exchange falls from 100% at short range to 10% at long range, which is the inverse of the crystal's electronic permittivity, and is half way between at 0.4 Å.", "As the Fermi level rises through the gap, the defect's charge goes from +2 to +1, then 0. (+2/+1) is shallow: no deeper state of its electron was found, and a hydrogen-like model with a calculated band mass of 0.57 free-electron masses binds it by roughly 0.073 eV. (+1/0) is shallow: no deeper state of its electron was found, and a hydrogen-like model with a calculated band mass of 0.57 free-electron masses binds it by roughly 0.018 eV. No negative state was found to be stable in the gap.", "Counting from the valence-band top, the study from r²SCAN+rVV10's energies, in HSE06's gap of 1.3 eV, has (+2/+1) shallow, about 0.073 eV from the conduction-band bottom by a hydrogen-like model; (+1/0) shallow, about 0.018 eV from the conduction-band bottom by a hydrogen-like model.", "At a charge of +2, its 4 nearest Sc (at first 2.90 Å away) move about 0.3 Å outwards.", "In DD-RSH-CAM some of the charge is in a band at a charge of +1, so that state is left out.", "No run was made at a negative charge, since the search stops where PBEsol shows no level of the defect's own for more electrons, so such a state isn't ruled out.", "These further numbers aren't settled. A state at a charge of +1 isn't counted, since some of the charge is in a band. If it is counted, then by DD-RSH-CAM's own states, at +2 and +1, (+2/+1) lies 0.02 eV below the conduction-band bottom. The energy of so spread an electron depends on the cell. At its one k-point, the perfect crystal's lowest empty level lies 0.44 eV above the conduction-band bottom, and the electron gains up to 0.17 eV by exchange with itself."]}, "run_times": {"this_property": ["Our DFT code, r²SCAN DFPT permittivity and Born charges with their ground state (5 atoms, 200 k-points, further k-points of its own for the field's response): 71 s on 4 vCPUs (Intel Xeon 6975P-C).", "Our DFT code, RPA@r²SCAN dielectric matrix at one q-point with its ground state (5 atoms, 9 k-points, 1,191 empty bands, 150 eV screening cutoff): 15 s on 16 vCPUs (AMD EPYC).", "Our DFT code, DD-RSH-CAM single point (5 atoms, 135 k-points): 46 s on 16 vCPUs (AMD EPYC).", "Our DFT code, DD-RSH-CAM's screened stand-in single point with band energies (5 atoms, 135 k-points, bands at 8 k-points): 1.8 min on 16 vCPUs (AMD EPYC).", "Our DFT code, r²SCAN single point, 2 runs (5 atoms): 7 s (72 k-points) and 12 s (320 k-points) on 4 vCPUs (AMD EPYC).", "Our DFT code, r²SCAN single point with band energies, 2 runs (5 atoms, 72 k-points): 8 s (bands at 28 k-points) and 10 s (bands at 78 k-points) on 4 vCPUs (AMD EPYC).", "Our DFT code, HSE06 single point with band energies (5 atoms, 135 k-points, bands at 6 k-points): 76 s on 16 vCPUs (AMD EPYC).", "Our DFT code, r²SCAN single point with band energies (5 atoms, 144 k-points, bands at 4 k-points): 7 s on 4 vCPUs (AMD EPYC).", "Our DFT code, r²SCAN DFPT Γ-point phonons, permittivity and Born charges with their ground state (5 atoms, 135 k-points, further k-points of its own for the field's response): 27 s on 16 vCPUs (AMD EPYC).", "pydefect, finite-size charge corrections, 6 runs: 2 to 3 s each on 4 vCPUs, summing to 13 s.", "Its runs, timed or not, include those on the perfect crystal, and the semilocal search for the defect's structures."]}}